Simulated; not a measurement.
{"formula": "Zn2GaAl5", "space_group": "Cmcm", "property": "optical response and colour of a metal", "method": {"name": "r²SCAN", "program": "dft", "known_error": "In our tests on 21 metals, its reflectance near 633 nm missed the measured one by 4 percentage points in the median, but by 19 to 28 in copper, TiN and AuAl₂, and in an earlier test by 38 in VN."}, "notes": ["The spectrum is that of independent particles, without local fields or spin–orbit coupling. The free electrons' damping isn't calculated, but taken as 0.1 eV. The transitions between bands are smeared by 0.1 eV, and their lifetimes, which would smooth peaks and dips, are left out.", "A reflectance is a flat surface's at normal incidence, and the colour is that of its mirror reflection in daylight. They and ε are means over polarisations. The film is free-standing and has that mean ε, and the sunlight is AM1.5G. The sphere is far smaller than the wavelength, and a value for a range is a mean over photon energy. The dip is the lowest clear local minimum from 390 to 750 nm, and its place is only rough.", "The lowest plasmon is taken as the first energy at which ε₁ rises through zero with an ε₂ under 2, or under 5 if that zero is sharp. The strongest peak of energy loss can lie far higher. Over 8 eV ε₁ often grazes zero, so the plasmon can be many eV wide, and another zero could have counted. Its energy hasn't been tested against measurement."], "values": {"unscreened_plasma_energy_of_free_electrons_eV": 7.53, "least_unscreened_plasma_energy_over_polarisations_eV": 6.78, "polarisation_of_plasmon_and_onset": "along a", "lowest_plasmon_eV": 14.61, "interband_onset_eV": null, "reflectance_percent": {"450 nm": 84, "550 nm": 79, "633 nm": 75, "650 nm": 76}, "permittivity_at_633_nm": {"ε1": -24, "ε2": 32}, "dip_in_reflectance": {"wavelength_nm": 620, "reflectance_percent": 75}, "interband_ε2": {"0.5 eV": 217, "0.75 eV": 130, "1 eV": 67, "1.25 eV": 46, "1.5 eV": 34, "2 eV": 32, "3 eV": 11, "5 eV": 2.0}, "plasmonic_quality_−ε1/ε2_at_633_nm": 0.77, "colour_CIELAB": {"L*": 91, "a*": -2, "b*": -4, "C*": 4}, "sunlight_absorbed_by_an_opaque_piece_percent": 16, "daylight_through_a_10_nm_film_percent": 8, "width_of_hyperbolic_range_eV": 0.0, "absorption_of_a_small_sphere_in_water_um2_per_um3": {"400 to 700 nm": 5.0, "700 to 1350 nm": 1.6}, "mean_interband_ε2_from_800_to_2500_nm": 88}, "structure": {"cell": {"a": 3.909, "b": 11.796, "c": 11.801}, "sites": [["Zn", "8f", 0, 0.2452, 0.0822], ["Ga", "4c", 0, 0.7408, 0.25], ["Al", "4c", 0, 0.4069, 0.25], ["Al", "8f", 0, 0.0867, 0.5794], ["Al", "8f", 0, 0.4208, 0.5931]], "relaxed_in": "r²SCAN", "starting_structure": "a calculated one from the Alexandria database"}, "ground_state": {"method": "r²SCAN", "program": "dft", "energy_above_hull_meV_per_atom": 87, "magnetic_order": "none"}, "notes_on_the_results": {"notes": ["The free electrons' plasma energy is 7.53 eV (8.1 along a, 6.8 along b and 7.7 along c). The plasmon is given for light polarised along a, where the crystal conducts best. With the transitions between bands, the lowest plasmon lies at 14.61 eV, where that polarisation's ε₁ rises through zero and ε₂, with the free electrons' part, is 0.22.", "For light polarised along a, the ε₂ of the transitions between bands is already over 1 at 0.3 eV, the lowest energy that is looked at, so no onset is given. A clear window, in which it stays under 1 just above the plasmon, is looked for only where the plasmon lies under 5 eV.", "At 633 nm, by axis, ε is −12 + 31i along a, −22 + 33i along b and −39 + 30i along c. Depending on the polarisation, it reflects 68% along a, 74% along b and 83% along c, a contrast of 15 points.", "The absorption of a small sphere of it in water has no strong, clear peak between 0.5 and 5 eV, but rises to 40 μm² per μm³ by 5 eV. The sphere's plasmon needs ε₁ near −3.5 and a small ε₂.", "The remaining notes are on the crystal's structure and ground state.", "The crystal's relaxation began in space group P2_1/m with 16 atoms in the primitive cell, and ended within 0.03 Å of the higher symmetry of space group Cmcm."]}, "run_times": {"this_property": ["r²SCAN single point with independent-particle optics (16 atoms, 234 k-points, 137 bands, k·p interpolation between the k-points): 2.3 min on 16 vCPUs (Intel Xeon)."]}}